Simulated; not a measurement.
{"formula": "CaFePN", "space_group": "P4/nmm", "property": "electron–phonon coupling and superconductivity", "method": {"name": "An attempt at harmonic phonons and their coupling to the electrons by linear response in r²SCAN, without spin–orbit coupling, and then at the isotropic Eliashberg equations, with an assumed μ* of 0.13, the conventional value (arXiv:cond-mat/9604124), which we take at the phonons' root mean square energy", "program": "dft", "known_error": "In our tests on 39 superconductors it gave 0.3 to 5.5 times the measured transition temperature, and typically 1.3 times, on 20 its λ was typically 1.5 times the value inferred from experiment, and a few metals that hardly superconduct, or don't, got transitions of up to 12 K."}, "notes": ["The DFT code relaxed the crystal again in r²SCAN, where its volume is 0.9% smaller, its cell's proportions change by 5% and its atoms move by up to 0.11 Å. Linear response gave its harmonic phonons and their coupling to the electrons, on a mesh that stands for a supercell 13 Å wide. The electrons' smearing of 0.4 eV, with which the phonons were calculated, can hide a weak charge-density wave. For the sums over the Fermi surface, the phonons and their coupling were interpolated onto a much denser mesh.", "With an eighth of the points on the mesh for the Fermi surface, λ comes out within 1%. The full mesh's density of states is within 3% of the converged one. The phonons' own mesh wasn't refined. At q = (0, 0, 0.5), q = (0.5, 0, 0.5) and q = (0.5, 0.5, 0.5) in the reciprocal axes of the cell that is given, where a distortion would double the primitive cell, the phonons are merely interpolated, so an instability there could be missed.", "The remaining notes are on the crystal's structure and ground state.", "In square sheets of Fe in tetrahedra, r²SCAN gives moments that are too large, and often a gap. Real crystals with such sheets are mostly metals, with smaller moments or, as in FeSe and LiFeAs, no magnetic order.", "r²SCAN can give a metal moments that are too large, or that the real one lacks, and can choose the wrong order."], "caution": "Some of these results are doubtful; see the notes after them.", "structure": {"origin_choice": 2, "cell": {"a": 3.599, "c": 8.303}, "sites": [["Ca", "2c", 0.25, 0.25, 0.3544], ["Fe", "2a", 0.75, 0.25, 0], ["P", "2c", 0.25, 0.25, 0.8393], ["N", "2c", 0.25, 0.25, 0.6414]], "relaxed_in": "r²SCAN", "starting_structure": "a guess, made by putting other elements into another crystal's structure, and relaxing or resizing it with learned potentials"}, "values": {"electron_phonon_coupling_lambda": null, "superconducting_temperature_K": null}, "ground_state": {"method": "r²SCAN", "program": "dft", "energy_above_hull_meV_per_atom": 0, "magnetic_order": "ferromagnetic", "kind_of_order_is_decided_in_this_method": false}, "notes_on_the_results": {"notes": ["No value is given. The ground state has moments, which a run in PBEsol didn't keep, and this calculation is of the crystal without them.", "The run's numbers follow all the same. They may be far off.", "Coupling: λ = 0.13, with 0.16 states per eV per atom at r²SCAN's Fermi level. The density of states is averaged over much less than 0.1 eV, and a mean over that range differs from it. The phonons that couple have a logarithmic mean of 32.6 meV and a root mean square of 39.7 meV, so λ⟨ω²⟩ = 213 meV². That product goes inversely as the mass of the atoms that move, so it weighs light atoms most, and compares the strength of scattering only between crystals of like masses. The highest phonon is 119.2 meV.", "Phonons under 33.6 meV give half of λ. By wavevector, the 31% of the zone that couples most strongly gives half. The three lowest of the 24 branches give 23%. By the atoms that move, Ca gives 0.03, Fe gives 0.04, P gives 0.04 and N gives 0.02.", "Transition: the isotropic Eliashberg equations give none down to 0.1 K with an assumed repulsion of μ* = 0.13, or even 0.10.", "The coupling makes the electrons 1 + λ = 1.13 times as heavy, and with that their heat capacity over the temperature is γ = 1.68 mJ/(mol K²) per formula unit. The bands alone give a plasma energy of E = 2.1 eV and a Fermi speed of v = 0.37 × 10⁶ m/s, in the mean over directions. With no isotropic transition, no gap, penetration depth or coherence length is given.", "The remaining notes are on the crystal's structure and ground state.", "The magnetic order is undecided, since the lowest states are too close to rank with confidence."]}, "run_times": {"this_property": ["r²SCAN single point, 2 runs (8 atoms): 8 s (100 k-points) and 18 s (784 k-points) on 4 vCPUs (Intel Xeon).", "r²SCAN relaxation (8 atoms, 384 k-points, 7 steps): 21 s on 4 vCPUs (Intel Xeon).", "r²SCAN DFPT electron–phonon coupling with its ground state, Boltzmann resistivity and Eliashberg equations (8 atoms, 432 k-points, 16-point q-mesh, 8,192-point fine k- and q-mesh): 15 min on 60 vCPUs (Intel Xeon).", "Together these used 15 vCPU-hours."]}}